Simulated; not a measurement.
{"formula": "YP5O14", "space_group": "C2/c", "property": "pair of antisites", "of": {"defect": "O and P on each other's sites", "ends_as": "another defect, in which an exchanged atom lies far from the site that it was given", "charge": 0}, "method": {"name": "r²SCAN supercell, relaxed in a fixed cell", "program": "dft", "known_error": "It wasn't checked against measurement; in our tests larger cells changed it by up to 0.52 eV, and may change it by more where the two atoms aren't neighbours or leave their sites."}, "notes": ["Two nearby atoms of unlike elements, from among O and P, were exchanged in a supercell of 80 atoms that repeats every 9.1 Å, and all atoms were relaxed in the fixed cell.", "Only the neutral defect was calculated, though in a crystal with a gap a charged one may cost less.", "An element's sites are numbered in the order in which the structure lists them.", "The remaining notes are on the crystal's structure and ground state.", "The gap in r²SCAN is typically 20 to 30% too narrow, by our tests."], "caution": "Some of these results are doubtful; see the notes after them.", "structure": {"cell": {"a": 12.919, "b": 12.791, "c": 12.467, "beta": 91.43}, "sites": [["Y", "4e", 0, 0.0201, 0.25], ["Y", "4e", 0, 0.4684, 0.25], ["P", "8f", 0.0239, 0.3486, 0.5336], ["P", "8f", 0.146, 0.034, 0.9996], ["P", "8f", 0.1488, 0.1683, 0.6029], ["P", "8f", 0.1779, 0.2483, 0.2605], ["P", "8f", 0.1823, 0.3632, 0.8906], ["O", "8f", 0.0239, 0.3983, 0.4273], ["O", "8f", 0.0602, 0.4028, 0.6327], ["O", "8f", 0.0769, 0.0655, 0.087], ["O", "8f", 0.0855, 0.2393, 0.5223], ["O", "8f", 0.0899, 0.1287, 0.693], ["O", "8f", 0.0918, 0.3019, 0.9437], ["O", "8f", 0.113, 0.038, 0.8863], ["O", "8f", 0.1161, 0.1549, 0.2844], ["O", "8f", 0.1291, 0.3491, 0.2322], ["O", "8f", 0.1527, 0.4516, 0.8219], ["O", "8f", 0.1935, 0.0822, 0.5273], ["O", "8f", 0.2419, 0.2731, 0.8348], ["O", "8f", 0.2441, 0.2375, 0.636], ["O", "8f", 0.2496, 0.3966, 0.9916]], "relaxed_in": "r²SCAN", "starting_structure": "a calculated one from the Materials Project"}, "values": {"energy_to_exchange_two_nearby_atoms_eV": 9.15}, "ground_state": {"method": "r²SCAN", "program": "dft", "energy_above_hull_meV_per_atom": 0, "magnetic_order": "none"}, "notes_on_the_results": {"notes": ["Those differ slightly, which adds to the error of any difference between the runs, and can by itself fail a check.", "The cheapest pair that stays exchanged is O1–P1 (3.33 Å), whose exchange takes 9.15 eV.", "The exchanged P ends 1.6 Å and the exchanged O ends 2.0 Å from the site that it was given, so the energy is that of what the swap turns into, and not of a plain pair of antisites. The distances that shorten by 0.4 Å or more, to under 3.6 Å, are 1 O–P from 2.86 to 1.49 Å, 1 O–P from 3.24 to 1.56 Å, 1 O–Y from 3.86 to 2.37 Å, 1 O–P from 2.88 to 1.68 Å, 1 O–P from 3.33 to 1.82 Å, 1 P–P from 3.71 to 2.88 Å and 33 more, which may include new bonds. In all, 6 O and 1 P move by 0.8 to 2.0 Å.", "The crystal's gap in r²SCAN is 6.30 eV, and the swap leaves 4.0 electrons in it, about 0.4 eV above the valence band, and 2.0 electrons in it, about 0.9 eV above the valence band, and 2.0 electrons in it, about 1.2 eV above the valence band, and 2.0 empty states in it, about 4.9 eV above the valence band, and 2.0 empty states in it, about 5.5 eV above the valence band. Further filled levels lie up to about 0.2 eV above the valence band.", "A learned potential (PET-OMat) finds that O1–P1 (3.33 Å) goes back, so DFT started that pair from the undistorted crystal. Also relaxed: O4–P4 (3.51 Å), 0.96 eV higher; O10–P2 (3.38 Å), 1.12 eV higher; O1–P4 (3.49 Å), 1.17 eV higher; O5–P5 (4.04 Å), 1.26 eV higher; O1–P3 (4.34 Å), 1.30 eV higher; O9–P1 (3.82 Å), 1.35 eV higher; O13–P3 (3.53 Å), 1.44 eV higher; O12–P2 (3.90 Å), 1.48 eV higher; O8–P2 (3.62 Å), 1.62 eV higher; O2–P5 (3.58 Å), 1.85 eV higher; O3–P2 (3.30 Å), 2.22 eV higher; O9–P3 (5.91 Å), 2.64 eV higher; and 10 more. O5–P3 (1.46 Å), O10–P5 (1.46 Å), O7–P2 (1.47 Å), O1–P1 (1.47 Å), O8–P4 (1.47 Å), O9–P4 (1.47 Å), O2–P1 (1.48 Å), O13–P3 (1.56 Å), O14–P5 (1.57 Å), O3–P2 (1.48 Å), O12–P5 (1.56 Å), O11–P2 (1.64 Å), O4–P3 (1.57 Å), O6–P1 (1.64 Å), O4–P1 (1.62 Å), O13–P4 (1.63 Å), O12–P4 (1.62 Å), O11–P3 (1.57 Å), O6–P5 (1.57 Å), O8–P5 (3.45 Å), O3–P4 (3.42 Å), O3–P1 (4.12 Å), O5–P1 (3.54 Å), O8–P1 (4.17 Å), O9–P2 (4.41 Å), O2–P4 (4.09 Å), O7–P4 (4.28 Å), O10–P3 (3.87 Å), O5–P5 (4.63 Å), O7–P5 (4.26 Å), another O3–P1 (4.12 Å), another O2–P4 (4.09 Å), O5–P1 (4.68 Å) and another O5–P5 (4.63 Å) don't count, since on relaxing one of the two atoms goes back to its own site, or to another site of its element, or a like atom takes the site that it left. But the exchange of O10–P5 (1.46 Å) then leaves another defect, with an atom of O 2.0 Å from the nearest O site. That takes only about 0.9 eV, on the relaxation's k-points and with no further check, so the crystal may disorder more easily than its swap suggests. Further pairs were relaxed only with that potential, which puts O9–P5 (4.34 Å), O4–P2 (3.98 Å), O12–P3 (3.38 Å) and 90 more higher, though it can misrank them, but can't rule out O9–P1 (4.03 Å). The relaxation kept any symmetry that the pair has, which may be all that stops its atoms from going back."]}, "run_times": {"this_property": ["The learned potential PET-OMat, relaxations of a supercell with an antisite pair, 2 runs (80 atoms): 7.4 min (54 defect positions) and 9.2 min (97 defect positions) on 16 vCPUs (AMD EPYC).", "r²SCAN relaxation in a fixed cell, 81 runs (80 atoms, 9 k-points): from 26 s (11 steps) to 4.8 min (spin-polarised, 13 steps) on 16 vCPUs, summing to 2.6 h.", "r²SCAN single point, 94 runs (80 atoms): from 10 s (9 k-points) to 3.0 min (9 k-points, spin-polarised) on 16 vCPUs, summing to 69 min.", "r²SCAN single point, 20 runs (80 atoms, 9 k-points, spin-polarised): 49 s to 25 min each on 16 vCPUs, summing to 87 min.", "Together these used 88 vCPU-hours.", "Its runs, timed or not, include those on the perfect crystal."]}}